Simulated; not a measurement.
{"formula": "ScNi12B6", "space_group": "R-3m", "property": "plasma frequency and Fermi velocity", "method": {"name": "r²SCAN", "program": "The DFT code and BoltzTraP2 26.3.1", "known_error": "In our tests on 28 metals, its plasma frequencies missed the measured ones by 13% in the median and were mostly too high, most of all in the magnets Fe and FeSn, at 1.7 and 2.6 times the measured."}, "notes": ["BoltzTraP2 interpolated the bands from 358 irreducible k-points. The sums over the Fermi surface are at 300 K, without spin–orbit coupling. The plasma frequency is Drude's, unscreened. All electrons are taken to have one mean free path λ, which isn't calculated. Correlations that make electrons heavier are left out."], "values": {"plasma_frequency_eV": 3.23, "rms_fermi_velocity_1e5_m_per_s": 2.86, "resistivity_times_mean_free_path_1e-16_ohm_m2": 14.2, "lowest_plasma_frequency_eV": 3.14, "highest_plasma_frequency_eV": 3.39, "resistivity_times_mean_free_path_along_best_axis_1e-16_ohm_m2": 12.6, "resistivity_times_mean_free_path_along_worst_axis_1e-16_ohm_m2": 15.1}, "structure": {"cell": {"a": 9.378, "c": 7.239}, "sites": [["Sc", "3a", 0, 0, 0], ["Ni", "18g", 0.3704, 0, 0.5], ["Ni", "18h", 0.0879, 0.9121, 0.3611], ["B", "18h", 0.1468, 0.8532, 0.6154]], "relaxed_in": "r²SCAN", "starting_structure": "a calculated one from the Alexandria database"}, "ground_state": {"method": "r²SCAN", "program": "dft", "energy_above_hull_meV_per_atom": 20, "magnetic_order": "none"}, "notes_on_the_results": {"notes": ["The plasma frequency is 3.14 eV in the ab plane and 3.39 along c, with a root mean square of 3.23. On their own k-mesh, these sums have 0.47 states per eV and atom at the Fermi level.", "The resistivity times λ is 15.1 × 10⁻¹⁶ Ω m² in the ab plane and 12.6 along c, with a harmonic mean of 14.2."]}, "run_times": {"this_property": ["r²SCAN single point with band energies, 5 runs (19 atoms, 7×7×7 k-mesh): from 13 s (bands at 55 k-points) to 66 s (bands at 320 k-points) on 16 vCPUs (Intel Xeon), summing to 3.3 min.", "BoltzTraP2, band interpolation and Boltzmann transport, 3 runs (19 atoms, 9 bands): from 3 s (55 irreducible k-points) to 4 s (358 irreducible k-points) on 4 vCPUs, summing to 11 s.", "Together these used 53 vCPU-minutes."]}}